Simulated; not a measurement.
{"material": "amorphous Sc₂Ti₂O₇ on GaN", "family": "amorphous insulators on GaN and silicon carbide", "design": {"channel": "GaN", "host": "Ti", "guest": "Sc", "share": 0.5, "nitrogen": 0}, "what": "one cell of amorphous Sc₂Ti₂O₇", "formula": "Sc20Ti20O70", "method": "Quenched from the melt with the learned potential PET-MAD, which also gave the vibrations, and relaxed with its cell in r²SCAN (our DFT code). The gap with vibrations is from one snapshot, so its difference from the gap at rest is noisy. A gap is at Γ. It passes over one filled level for every 20 anions, and up to as many empty ones that are spread over fewer than ten atoms. The optical permittivity is from r²SCAN in VASP.", "check_against_measurements": {"summary": "Barriers for holes were compared with 18 photoemission values from three groups, mostly of simple oxides on GaN. A change of insulator within one group's values was 0.63 eV off, against 1.03 eV for predicting no change, but among the metal oxides alone it was hardly better than predicting no change. Barriers for electrons failed the same check (1.6 eV off, no better than no change), and oxynitrides, the interface's own dipole and the other properties are unchecked.", "properties": {"barrier for holes": {"bar": "missed, with an error in a change of 0.63 eV, where 0.5 was allowed and predicting no change gives 1.03", "least_change_taken_as_resolved": "0.65 eV"}}, "failed": {"barrier for electrons": "an error in a change of 1.63 eV, against a bar of 0.50 and 1.60 for predicting no change"}}, "known_limit": "Against 12 measured cases on GaN and SiC, ten of this method's conduction edges were within about 0.8 eV, as often high as low. MgO's was about 3 eV too low, and that of an oxide of Al and Ti 1.5 eV too high. So a change in the barrier for electrons between insulators was no better than predicting none.", "caveats": ["By our own rule, a cell is partly crystallised if its cations' strongest Bragg peak is over half a perfect crystal's. Glassy ones have 0.15 to 0.4 of it, and some lie between.", "The hybrid's gaps of these glasses can miss those of real films by about 2 eV either way. Silica's is 9.9 eV against a measured 8.9 (Afanas'ev and Stesmans, 2000), and MgO's barriers on GaN are 2.3 eV for holes and 0.1 for electrons, against a measured 1.2 and 2.8 (Supardan and colleagues, 2019)."], "quench_ps": 14.1, "partly_crystallised": false, "density_g_cm3": 3.365, "optical_permittivity_zz": 4.156, "gap_ev": {"r2scan": 3.473, "hse06": 4.641, "dielectric_dependent_pbe0": 5.324, "dielectric_dependent_pbe0_with_vibrations": 4.749}, "cations": {"Sc": {"anions_around": 6.0, "median_bond_angstrom": 2.118}, "Ti": {"anions_around": 5.15, "median_bond_angstrom": 1.895}}, "largest_force_left_ev_angstrom": 0.035, "structure_from_learned_potential": {"lattice_angstrom": [[11.406, 0.0, 0.0], [0.0, 11.406, 0.0], [0.0, 0.0, 11.406]], "sites_fractional": [["Sc", 0.6575, 0.7414, 0.7712], ["O", 0.0031, 0.549, 0.8482], ["O", 0.955, 0.581, 0.3176], ["Ti", 0.1032, 0.5789, 0.9883], ["O", 0.9063, 0.0468, 0.9005], ["Ti", 0.8809, 0.0664, 0.5121], ["O", 0.6544, 0.8188, 0.9497], ["O", 0.5022, 0.8393, 0.3604], ["Ti", 0.9969, 0.8194, 0.072], ["O", 0.5466, 0.6901, 0.1702], ["O", 0.8292, 0.4689, 0.5083], ["O", 0.2972, 0.2758, 0.9819], ["O", 0.6589, 0.052, 0.9228], ["Ti", 0.2111, 0.3099, 0.6112], ["O", 0.4454, 0.4235, 0.9224], ["Sc", 0.7304, 0.2995, 0.1874], ["O", 0.3788, 0.058, 0.8614], ["Ti", 0.4253, 0.0319, 0.7072], ["O", 0.3166, 0.736, 0.2457], ["O", 0.9593, 0.6567, 0.0479], ["Ti", 0.9245, 0.1759, 0.99], ["O", 0.132, 0.044, 0.7632], ["O", 0.2188, 0.9974, 0.0403], ["Ti", 0.0073, 0.3816, 0.8307], ["O", 0.1002, 0.5147, 0.1436], ["Sc", 0.5118, 0.0732, 0.2184], ["O", 0.9958, 0.6122, 0.5622], ["Sc", 0.6307, 0.1485, 0.4482], ["O", 0.1257, 0.7253, 0.4073], ["Ti", 0.9455, 0.6445, 0.717], ["O", 0.1579, 0.3083, 0.7783], ["O", 0.5294, 0.9221, 0.7666], ["Ti", 0.7699, 0.9481, 0.9296], ["Sc", 0.3752, 0.9464, 0.4185], ["Ti", 0.2819, 0.4016, 0.8643], ["O", 0.6979, 0.6296, 0.4138], ["Sc", 0.6781, 0.8129, 0.4342], ["Sc", 0.6568, 0.4573, 0.4864], ["O", 0.0997, 0.2104, 0.5543], ["O", 0.5878, 0.4029, 0.1225], ["O", 0.0065, 0.7815, 0.7366], ["O", 0.563, 0.9336, 0.129], ["Sc", 0.6837, 0.9797, 0.6677], ["O", 0.3363, 0.9532, 0.5956], ["O", 0.3893, 0.8306, 0.0286], ["Ti", 0.1977, 0.0143, 0.2218], ["Sc", 0.1678, 0.6596, 0.2477], ["O", 0.3415, 0.3722, 0.1952], ["O", 0.8486, 0.0612, 0.6688], ["O", 0.0808, 0.1945, 0.0084], ["Sc", 0.9752, 0.9536, 0.7514], ["Sc", 0.5122, 0.949, 0.9487], ["O", 0.3551, 0.9757, 0.2321], ["Sc", 0.619, 0.5408, 0.241], ["O", 0.7281, 0.001, 0.4875], ["O", 0.0554, 0.8718, 0.945], ["Sc", 0.8052, 0.0142, 0.2347], ["O", 0.8795, 0.3925, 0.1421], ["O", 0.8922, 0.3084, 0.9103], ["O", 0.335, 0.3405, 0.4873], ["O", 0.8727, 0.7824, 0.4488], ["Ti", 0.9073, 0.541, 0.1675], ["Ti", 0.3558, 0.4297, 0.3554], ["O", 0.6451, 0.5756, 0.8576], ["O", 0.3466, 0.4036, 0.7171], ["O", 0.8384, 0.1547, 0.1207], ["O", 0.8464, 0.8927, 0.078], ["O", 0.8431, 0.2156, 0.4792], ["Ti", 0.4453, 0.8093, 0.2021], ["Sc", 0.1737, 0.3135, 0.1112], ["O", 0.0214, 0.9674, 0.5617], ["O", 0.6737, 0.1401, 0.2739], ["O", 0.577, 0.4328, 0.6622], ["O", 0.1732, 0.716, 0.0578], ["O", 0.7314, 0.8632, 0.2719], ["Ti", 0.3076, 0.6786, 0.7603], ["O", 0.1337, 0.4179, 0.9616], ["Sc", 0.2129, 0.1194, 0.9008], ["Sc", 0.1778, 0.0514, 0.591], ["O", 0.6456, 0.8193, 0.606], ["Sc", 0.0297, 0.8773, 0.4039], ["O", 0.1815, 0.1666, 0.2177], ["Sc", 0.467, 0.2925, 0.6131], ["O", 0.0736, 0.8753, 0.209], ["O", 0.125, 0.4325, 0.5446], ["O", 0.5515, 0.1191, 0.6386], ["O", 0.5738, 0.3035, 0.4801], ["Ti", 0.8647, 0.6231, 0.4449], ["O", 0.4648, 0.6568, 0.7533], ["O", 0.2485, 0.5735, 0.8718], ["Ti", 0.1499, 0.5959, 0.505], ["O", 0.49, 0.5047, 0.368], ["O", 0.4948, 0.1883, 0.0897], ["O", 0.4771, 0.0849, 0.3957], ["O", 0.7947, 0.6532, 0.7013], ["Ti", 0.4515, 0.3347, 0.071], ["O", 0.7651, 0.616, 0.163], ["O", 0.2683, 0.8172, 0.8224], ["Sc", 0.6942, 0.7793, 0.1231], ["O", 0.9405, 0.3755, 0.6947], ["O", 0.9286, 0.0165, 0.3538], ["Sc", 0.9529, 0.3477, 0.5303], ["O", 0.7876, 0.8823, 0.7852], ["O", 0.2446, 0.6498, 0.6167], ["O", 0.7091, 0.4074, 0.316], ["Ti", 0.5283, 0.5071, 0.7971], ["O", 0.2325, 0.5323, 0.3646], ["O", 0.3186, 0.1763, 0.6487], ["Ti", 0.2403, 0.848, 0.9784], ["O", 0.1925, 0.9821, 0.3919]]}, "structure_after_r2scan": {"lattice_angstrom": [[11.388, 0.013, -0.153], [0.013, 11.299, -0.0], [-0.153, -0.0, 11.419]], "sites_fractional": [["Sc", 0.6568, 0.7434, 0.7698], ["O", 0.9819, 0.5517, 0.8803], ["O", 0.9454, 0.5427, 0.3322], ["Ti", 0.1011, 0.5797, 0.994], ["O", 0.9153, 0.0359, 0.9054], ["Ti", 0.8894, 0.0703, 0.5217], ["O", 0.6552, 0.8205, 0.9504], ["O", 0.509, 0.8489, 0.3572], ["Ti", 0.9933, 0.8297, 0.0765], ["O", 0.5453, 0.6939, 0.171], ["O", 0.8152, 0.4709, 0.5228], ["O", 0.2976, 0.2763, 0.9813], ["O", 0.6638, 0.0544, 0.9125], ["Ti", 0.2073, 0.3047, 0.6104], ["O", 0.4423, 0.4262, 0.9204], ["Sc", 0.7265, 0.303, 0.1806], ["O", 0.3812, 0.0583, 0.8611], ["Ti", 0.4281, 0.028, 0.7088], ["O", 0.3149, 0.7538, 0.2539], ["O", 0.9751, 0.6676, 0.0872], ["Ti", 0.9203, 0.1752, 0.9814], ["O", 0.1347, 0.0337, 0.7661], ["O", 0.2139, 0.9966, 0.0364], ["Ti", 0.0082, 0.3828, 0.8407], ["O", 0.1027, 0.503, 0.1462], ["Sc", 0.5176, 0.0767, 0.2213], ["O", 0.9936, 0.6098, 0.5574], ["Sc", 0.6466, 0.1594, 0.4453], ["O", 0.1107, 0.716, 0.388], ["Ti", 0.9405, 0.6209, 0.7189], ["O", 0.1539, 0.3055, 0.778], ["O", 0.5316, 0.9165, 0.7676], ["Ti", 0.7713, 0.9463, 0.9275], ["Sc", 0.3815, 0.9533, 0.4179], ["Ti", 0.2802, 0.4017, 0.8589], ["O", 0.6914, 0.6317, 0.4124], ["Sc", 0.6811, 0.8185, 0.4335], ["Sc", 0.644, 0.4645, 0.4926], ["O", 0.0882, 0.2042, 0.5636], ["O", 0.5847, 0.4103, 0.1202], ["O", 0.0103, 0.758, 0.7387], ["O", 0.5664, 0.9379, 0.1278], ["Sc", 0.6877, 0.9836, 0.6697], ["O", 0.34, 0.9501, 0.5935], ["O", 0.3916, 0.8369, 0.0292], ["Ti", 0.1984, 0.0179, 0.2233], ["Sc", 0.1781, 0.6556, 0.2399], ["O", 0.3431, 0.369, 0.1947], ["O", 0.859, 0.0558, 0.6761], ["O", 0.0753, 0.2037, 0.0001], ["Sc", 0.9828, 0.9337, 0.7562], ["Sc", 0.5143, 0.9526, 0.9491], ["O", 0.3583, 0.987, 0.2313], ["Sc", 0.6188, 0.543, 0.2446], ["O", 0.7342, 0.0065, 0.4938], ["O", 0.0564, 0.8529, 0.9421], ["Sc", 0.8108, 0.0201, 0.2333], ["O", 0.8728, 0.3923, 0.1246], ["O", 0.884, 0.2963, 0.8806], ["O", 0.3317, 0.3347, 0.4851], ["O", 0.8729, 0.7781, 0.4415], ["Ti", 0.9051, 0.5352, 0.1757], ["Ti", 0.3572, 0.4247, 0.3556], ["O", 0.6457, 0.579, 0.8579], ["O", 0.3409, 0.3966, 0.7125], ["O", 0.836, 0.1554, 0.1117], ["O", 0.8436, 0.8955, 0.0804], ["O", 0.8405, 0.221, 0.4923], ["Ti", 0.4455, 0.8156, 0.2012], ["Sc", 0.1737, 0.3176, 0.1113], ["O", 0.0248, 0.9546, 0.5652], ["O", 0.6814, 0.1444, 0.2731], ["O", 0.5697, 0.4356, 0.6632], ["O", 0.1955, 0.7031, 0.0538], ["O", 0.7353, 0.8706, 0.2726], ["Ti", 0.2998, 0.6782, 0.7503], ["O", 0.137, 0.4199, 0.9592], ["Sc", 0.2123, 0.1197, 0.9011], ["Sc", 0.1783, 0.0443, 0.5937], ["O", 0.6474, 0.8231, 0.6047], ["Sc", 0.0285, 0.8769, 0.4034], ["O", 0.1735, 0.1704, 0.2159], ["Sc", 0.4646, 0.2882, 0.6124], ["O", 0.0732, 0.8901, 0.2063], ["O", 0.1228, 0.4258, 0.5309], ["O", 0.5511, 0.1194, 0.6467], ["O", 0.5714, 0.3059, 0.4832], ["Ti", 0.859, 0.6177, 0.4451], ["O", 0.4573, 0.6541, 0.7505], ["O", 0.2376, 0.5704, 0.8534], ["Ti", 0.1417, 0.5916, 0.4944], ["O", 0.49, 0.5044, 0.3694], ["O", 0.5035, 0.1908, 0.0888], ["O", 0.4885, 0.09, 0.3973], ["O", 0.7929, 0.6503, 0.6986], ["Ti", 0.4496, 0.3356, 0.0696], ["O", 0.7666, 0.6185, 0.169], ["O", 0.2697, 0.8168, 0.8199], ["Sc", 0.6929, 0.783, 0.126], ["O", 0.9627, 0.4285, 0.6989], ["O", 0.9296, 0.0218, 0.3612], ["Sc", 0.9482, 0.3601, 0.537], ["O", 0.7907, 0.8762, 0.786], ["O", 0.2399, 0.6527, 0.6024], ["O", 0.7096, 0.405, 0.3151], ["Ti", 0.5268, 0.5091, 0.7991], ["O", 0.2379, 0.5317, 0.3601], ["O", 0.3132, 0.1723, 0.6442], ["Ti", 0.2411, 0.8454, 0.9747], ["O", 0.1954, 0.9831, 0.3915]]}, "run_times": ["r²SCAN and HSE06 on the channel's crystal in our DFT code (4 atoms): 11 s on 16 vCPUs (Intel Xeon).", "melt, quench and vibrations of the glass with PET-MAD, 6 runs (110 atoms): 2,311 to 3,301 s each on 4 vCPUs (AMD EPYC).", "r²SCAN relaxation of the glass in our DFT code, 6 runs (110 atoms): 186 to 826 s each on 16 vCPUs (AMD EPYC, Intel Xeon).", "levels of the glass in our DFT code, once with HSE06 and twice with dielectric-dependent PBE0, 6 runs (110 atoms): 238 to 871 s each on 16 vCPUs (AMD EPYC, Intel Xeon).", "melt and quench of the insulator on the channel with PET-MAD, 10 runs (287 atoms): 750 to 1,687 s each on 16 vCPUs (AMD EPYC, Intel Xeon).", "r²SCAN relaxation of the stack in our DFT code, 10 runs (377 atoms): 358 to 1,179 s each on 16 vCPUs (AMD EPYC, Intel Xeon)."]}